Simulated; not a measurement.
{"material": "amorphous Ti₀.₇Al₀.₃O₁.₈₅ on GaN", "family": "amorphous insulators on GaN and silicon carbide", "design": {"channel": "GaN", "host": "Ti", "guest": "Al", "share": 0.3, "nitrogen": 0}, "what": "one periodic stack of amorphous Ti₀.₇Al₀.₃O₁.₈₅ and GaN(0001), with two interfaces", "formula": "Al12Ga120Ti28H18N120O83", "method": "Quenched from the melt with the learned potential PET-MAD, and partly relaxed in r²SCAN with the channel's inner planes held. The barriers use this stack's line-up, HSE06 edges for the channel, and dielectric-dependent PBE0 edges for the vibrating glass. The channel is two mirrored halves, whose backs are capped with hydrogen and face each other across a gap.", "check_against_measurements": {"summary": "Barriers for holes were compared with 18 photoemission values from three groups, mostly of simple oxides on GaN. A change of insulator within one group's values was 0.63 eV off, against 1.03 eV for predicting no change, but among the metal oxides alone it was hardly better than predicting no change. Barriers for electrons failed the same check (1.6 eV off, no better than no change), and oxynitrides, the interface's own dipole and the other properties are unchecked.", "properties": {"barrier for holes": {"bar": "missed, with an error in a change of 0.63 eV, where 0.5 was allowed and predicting no change gives 1.03", "least_change_taken_as_resolved": "0.65 eV"}}, "failed": {"barrier for electrons": "an error in a change of 1.63 eV, against a bar of 0.50 and 1.60 for predicting no change"}}, "known_limit": "Against 12 measured cases on GaN and SiC, ten of this method's conduction edges were within about 0.8 eV, as often high as low. MgO's was about 3 eV too low, and that of an oxide of Al and Ti 1.5 eV too high. So a change in the barrier for electrons between insulators was no better than predicting none.", "caveats": ["By our own rule, a cell is partly crystallised if its cations' strongest Bragg peak is over half a perfect crystal's. Glassy ones have 0.15 to 0.4 of it, and some lie between.", "The hybrid's gaps of these glasses can miss those of real films by about 2 eV either way. Silica's is 9.9 eV against a measured 8.9 (Afanas'ev and Stesmans, 2000), and MgO's barriers on GaN are 2.3 eV for holes and 0.1 for electrons, against a measured 1.2 and 2.8 (Supardan and colleagues, 2019)."], "why_null": "On GaN, this method put the conduction edge about 3 eV too low for MgO, and 1.5 eV too high for an oxide of Al and Ti, so it gives no barrier for electrons for insulators like those.", "against_photoemission": "This very pair wasn't compared. In the check's TiO₂ on GaN, the insulator's conduction edge over the channel's valence edge is 0.53 eV above one group's measured value, and the barrier for holes is 0.34 eV above one group's measured value. This design may miss by another amount.", "quench_ps": 14.1, "partly_crystallised": false, "strongest_bragg_peak_of_the_cations": 0.235, "barriers_ev": {"electrons": null, "holes": 1.233}, "r2scan_gap_at_one_k_point_ev": 2.322, "largest_force_left_ev_angstrom": 0.087, "structure_from_learned_potential": {"lattice_angstrom": [[9.567, 5.524, 0.0], [-9.567, 5.524, 0.0], [0.0, 0.0, 45.548]], "sites_fractional": [["Ga", 0.9976, 0.4989, 0.6128], ["Ga", 0.161, 0.8273, 0.6194], ["Ga", 0.9985, 0.0028, 0.6144], ["Ga", 0.1631, 0.3349, 0.6161], ["Ga", 0.3327, 0.6719, 0.616], ["Ga", 0.3334, 0.1676, 0.6172], ["Ga", 0.4913, 0.499, 0.617], ["Ga", 0.6632, 0.8309, 0.6132], ["Ga", 0.5043, 0.9999, 0.6166], ["Ga", 0.6669, 0.3332, 0.6161], ["Ga", 0.8322, 0.674, 0.6176], ["Ga", 0.8312, 0.1636, 0.6113], ["N", 0.1653, 0.6682, 0.6016], ["N", 0.3318, 0.9966, 0.6049], ["N", 0.1675, 0.1692, 0.6024], ["N", 0.3271, 0.502, 0.6018], ["N", 0.4986, 0.8342, 0.6007], ["N", 0.4997, 0.3351, 0.6031], ["N", 0.6619, 0.6612, 0.6021], ["N", 0.8308, 0.9961, 0.5996], ["N", 0.6647, 0.1672, 0.6005], ["N", 0.83, 0.5049, 0.6028], ["N", 0.0021, 0.8365, 0.6026], ["N", 0.9982, 0.3312, 0.6], ["Ga", 0.1675, 0.6679, 0.5591], ["Ga", 0.3328, 0.9989, 0.5605], ["Ga", 0.1672, 0.1674, 0.5592], ["Ga", 0.3326, 0.5006, 0.5592], ["Ga", 0.4995, 0.8335, 0.5585], ["Ga", 0.4999, 0.3338, 0.5597], ["Ga", 0.6661, 0.665, 0.5592], ["Ga", 0.8331, 0.999, 0.5576], ["Ga", 0.6655, 0.1665, 0.5583], ["Ga", 0.8322, 0.5008, 0.5594], ["Ga", 0.0008, 0.8333, 0.5595], ["Ga", 0.0008, 0.3333, 0.5579], ["N", 0.0, 0.5, 0.5449], ["N", 0.1667, 0.8333, 0.5449], ["N", 0.0, 0.0, 0.5449], ["N", 0.1667, 0.3333, 0.5449], ["N", 0.3333, 0.6667, 0.5449], ["N", 0.3333, 0.1667, 0.5449], ["N", 0.5, 0.5, 0.5449], ["N", 0.6667, 0.8333, 0.5449], ["N", 0.5, 0.0, 0.5449], ["N", 0.6667, 0.3333, 0.5449], ["N", 0.8333, 0.6667, 0.5449], ["N", 0.8333, 0.1667, 0.5449], ["Ga", 0.0, 0.5, 0.502], ["Ga", 0.1667, 0.8333, 0.502], ["Ga", 0.0, 0.0, 0.502], ["Ga", 0.1667, 0.3333, 0.502], ["Ga", 0.3333, 0.6667, 0.502], ["Ga", 0.3333, 0.1667, 0.502], ["Ga", 0.5, 0.5, 0.502], ["Ga", 0.6667, 0.8333, 0.502], ["Ga", 0.5, 0.0, 0.502], ["Ga", 0.6667, 0.3333, 0.502], ["Ga", 0.8333, 0.6667, 0.502], ["Ga", 0.8333, 0.1667, 0.502], ["N", 0.1667, 0.6667, 0.4879], ["N", 0.3333, 1.0, 0.4879], ["N", 0.1667, 0.1667, 0.4879], ["N", 0.3333, 0.5, 0.4879], ["N", 0.5, 0.8333, 0.4879], ["N", 0.5, 0.3333, 0.4879], ["N", 0.6667, 0.6667, 0.4879], ["N", 0.8333, 1.0, 0.4879], ["N", 0.6667, 0.1667, 0.4879], ["N", 0.8333, 0.5, 0.4879], ["N", 0.0, 0.8333, 0.4879], ["N", 1.0, 0.3333, 0.4879], ["Ga", 0.1667, 0.6667, 0.4449], ["Ga", 0.3333, 1.0, 0.4449], ["Ga", 0.1667, 0.1667, 0.4449], ["Ga", 0.3333, 0.5, 0.4449], ["Ga", 0.5, 0.8333, 0.4449], ["Ga", 0.5, 0.3333, 0.4449], ["Ga", 0.6667, 0.6667, 0.4449], ["Ga", 0.8333, 1.0, 0.4449], ["Ga", 0.6667, 0.1667, 0.4449], ["Ga", 0.8333, 0.5, 0.4449], ["Ga", 0.0, 0.8333, 0.4449], ["Ga", 1.0, 0.3333, 0.4449], ["N", 0.0, 0.5, 0.4309], ["N", 0.1667, 0.8333, 0.4309], ["N", 0.0, 0.0, 0.4309], ["N", 0.1667, 0.3333, 0.4309], ["N", 0.3333, 0.6667, 0.4309], ["N", 0.3333, 0.1667, 0.4309], ["N", 0.5, 0.5, 0.4309], ["N", 0.6667, 0.8333, 0.4309], ["N", 0.5, 0.0, 0.4309], ["N", 0.6667, 0.3333, 0.4309], ["N", 0.8333, 0.6667, 0.4309], ["N", 0.8333, 0.1667, 0.4309], ["Ga", 0.0, 0.5, 0.3879], ["Ga", 0.1667, 0.8333, 0.3879], ["Ga", 0.0, 0.0, 0.3879], ["Ga", 0.1667, 0.3333, 0.3879], ["Ga", 0.3333, 0.6667, 0.3879], ["Ga", 0.3333, 0.1667, 0.3879], ["Ga", 0.5, 0.5, 0.3879], ["Ga", 0.6667, 0.8333, 0.3879], ["Ga", 0.5, 0.0, 0.3879], ["Ga", 0.6667, 0.3333, 0.3879], ["Ga", 0.8333, 0.6667, 0.3879], ["Ga", 0.8333, 0.1667, 0.3879], ["N", 0.1667, 0.6667, 0.3739], ["N", 0.3333, 1.0, 0.3739], ["N", 0.1667, 0.1667, 0.3739], ["N", 0.3333, 0.5, 0.3739], ["N", 0.5, 0.8333, 0.3739], ["N", 0.5, 0.3333, 0.3739], ["N", 0.6667, 0.6667, 0.3739], ["N", 0.8333, 1.0, 0.3739], ["N", 0.6667, 0.1667, 0.3739], ["N", 0.8333, 0.5, 0.3739], ["N", 0.0, 0.8333, 0.3739], ["N", 1.0, 0.3333, 0.3739], ["H", 0.3333, 1.0, 0.3515], ["H", 0.1667, 0.1667, 0.3515], ["H", 0.3333, 0.5, 0.3515], ["H", 0.5, 0.8333, 0.3515], ["H", 0.6667, 0.6667, 0.3515], ["H", 0.6667, 0.1667, 0.3515], ["H", 0.8333, 0.5, 0.3515], ["H", 0.0, 0.8333, 0.3515], ["H", 1.0, 0.3333, 0.3515], ["Ga", 0.9978, 0.5064, 0.9985], ["Ga", 0.1645, 0.8394, 0.9998], ["Ga", 0.9989, 0.0047, 0.0004], ["Ga", 0.1651, 0.3366, 0.0068], ["Ga", 0.3333, 0.6732, 0.998], ["Ga", 0.3346, 0.1707, 0.0004], ["Ga", 0.4982, 0.5048, 0.0009], ["Ga", 0.6692, 0.8362, 0.9978], ["Ga", 0.4986, 0.0021, 0.9984], ["Ga", 0.6633, 0.3323, 0.9987], ["Ga", 0.8325, 0.6686, 0.0011], ["Ga", 0.8294, 0.1656, 0.9999], ["N", 0.1663, 0.6715, 0.0133], ["N", 0.3328, 0.0035, 0.0143], ["N", 0.1676, 0.171, 0.0151], ["N", 0.3295, 0.5055, 0.0147], ["N", 0.5022, 0.8364, 0.0129], ["N", 0.4989, 0.3379, 0.0138], ["N", 0.6658, 0.669, 0.0144], ["N", 0.8325, 0.0016, 0.0145], ["N", 0.6651, 0.1671, 0.0139], ["N", 0.8287, 0.4987, 0.0139], ["N", 0.9991, 0.8384, 0.0147], ["N", 0.9975, 0.3379, 0.0132], ["Ga", 0.1671, 0.6674, 0.0562], ["Ga", 0.3336, 0.9999, 0.0567], ["Ga", 0.1669, 0.1656, 0.058], ["Ga", 0.3344, 0.5026, 0.0577], ["Ga", 0.501, 0.8342, 0.0559], ["Ga", 0.5004, 0.334, 0.0566], ["Ga", 0.6671, 0.6679, 0.0568], ["Ga", 0.8327, 0.9994, 0.0568], ["Ga", 0.6658, 0.1663, 0.0565], ["Ga", 0.8322, 0.4994, 0.0566], ["Ga", 0.0003, 0.8339, 0.0571], ["Ga", 0.9978, 0.334, 0.0572], ["N", 0.0, 0.5, 0.0711], ["N", 0.1667, 0.8333, 0.0711], ["N", 0.0, 0.0, 0.0711], ["N", 0.1667, 0.3333, 0.0711], ["N", 0.3333, 0.6667, 0.0711], ["N", 0.3333, 0.1667, 0.0711], ["N", 0.5, 0.5, 0.0711], ["N", 0.6667, 0.8333, 0.0711], ["N", 0.5, 0.0, 0.0711], ["N", 0.6667, 0.3333, 0.0711], ["N", 0.8333, 0.6667, 0.0711], ["N", 0.8333, 0.1667, 0.0711], ["Ga", 0.0, 0.5, 0.114], ["Ga", 0.1667, 0.8333, 0.114], ["Ga", 0.0, 0.0, 0.114], ["Ga", 0.1667, 0.3333, 0.114], ["Ga", 0.3333, 0.6667, 0.114], ["Ga", 0.3333, 0.1667, 0.114], ["Ga", 0.5, 0.5, 0.114], ["Ga", 0.6667, 0.8333, 0.114], ["Ga", 0.5, 0.0, 0.114], ["Ga", 0.6667, 0.3333, 0.114], ["Ga", 0.8333, 0.6667, 0.114], ["Ga", 0.8333, 0.1667, 0.114], ["N", 0.1667, 0.6667, 0.1281], ["N", 0.3333, 1.0, 0.1281], ["N", 0.1667, 0.1667, 0.1281], ["N", 0.3333, 0.5, 0.1281], ["N", 0.5, 0.8333, 0.1281], ["N", 0.5, 0.3333, 0.1281], ["N", 0.6667, 0.6667, 0.1281], ["N", 0.8333, 1.0, 0.1281], ["N", 0.6667, 0.1667, 0.1281], ["N", 0.8333, 0.5, 0.1281], ["N", 0.0, 0.8333, 0.1281], ["N", 1.0, 0.3333, 0.1281], ["Ga", 0.1667, 0.6667, 0.1711], ["Ga", 0.3333, 1.0, 0.1711], ["Ga", 0.1667, 0.1667, 0.1711], ["Ga", 0.3333, 0.5, 0.1711], ["Ga", 0.5, 0.8333, 0.1711], ["Ga", 0.5, 0.3333, 0.1711], ["Ga", 0.6667, 0.6667, 0.1711], ["Ga", 0.8333, 1.0, 0.1711], ["Ga", 0.6667, 0.1667, 0.1711], ["Ga", 0.8333, 0.5, 0.1711], ["Ga", 0.0, 0.8333, 0.1711], ["Ga", 1.0, 0.3333, 0.1711], ["N", 0.0, 0.5, 0.1851], ["N", 0.1667, 0.8333, 0.1851], ["N", 0.0, 0.0, 0.1851], ["N", 0.1667, 0.3333, 0.1851], ["N", 0.3333, 0.6667, 0.1851], ["N", 0.3333, 0.1667, 0.1851], ["N", 0.5, 0.5, 0.1851], ["N", 0.6667, 0.8333, 0.1851], ["N", 0.5, 0.0, 0.1851], ["N", 0.6667, 0.3333, 0.1851], ["N", 0.8333, 0.6667, 0.1851], ["N", 0.8333, 0.1667, 0.1851], ["Ga", 0.0, 0.5, 0.2281], ["Ga", 0.1667, 0.8333, 0.2281], ["Ga", 0.0, 0.0, 0.2281], ["Ga", 0.1667, 0.3333, 0.2281], ["Ga", 0.3333, 0.6667, 0.2281], ["Ga", 0.3333, 0.1667, 0.2281], ["Ga", 0.5, 0.5, 0.2281], ["Ga", 0.6667, 0.8333, 0.2281], ["Ga", 0.5, 0.0, 0.2281], ["Ga", 0.6667, 0.3333, 0.2281], ["Ga", 0.8333, 0.6667, 0.2281], ["Ga", 0.8333, 0.1667, 0.2281], ["N", 0.1667, 0.6667, 0.2421], ["N", 0.3333, 1.0, 0.2421], ["N", 0.1667, 0.1667, 0.2421], ["N", 0.3333, 0.5, 0.2421], ["N", 0.5, 0.8333, 0.2421], ["N", 0.5, 0.3333, 0.2421], ["N", 0.6667, 0.6667, 0.2421], ["N", 0.8333, 1.0, 0.2421], ["N", 0.6667, 0.1667, 0.2421], ["N", 0.8333, 0.5, 0.2421], ["N", 0.0, 0.8333, 0.2421], ["N", 1.0, 0.3333, 0.2421], ["H", 0.3333, 1.0, 0.2645], ["H", 0.1667, 0.1667, 0.2645], ["H", 0.3333, 0.5, 0.2645], ["H", 0.5, 0.8333, 0.2645], ["H", 0.6667, 0.6667, 0.2645], ["H", 0.6667, 0.1667, 0.2645], ["H", 0.8333, 0.5, 0.2645], ["H", 0.0, 0.8333, 0.2645], ["H", 1.0, 0.3333, 0.2645], ["O", 0.9526, 0.8643, 0.9176], ["O", 0.1303, 0.7822, 0.6596], ["Ti", 0.7766, 0.6981, 0.8302], ["O", 0.0465, 0.8813, 0.7577], ["O", 0.6331, 0.5866, 0.7365], ["Ti", 0.9934, 0.3441, 0.8403], ["Ti", 0.7205, 0.0235, 0.7364], ["O", 0.4331, 0.8033, 0.9078], ["O", 0.921, 0.3467, 0.7997], ["O", 0.8414, 0.5832, 0.8177], ["Ti", 0.5339, 0.1618, 0.9324], ["O", 0.8791, 0.5465, 0.6947], ["O", 0.1319, 0.3271, 0.8642], ["O", 0.4344, 0.6619, 0.858], ["Ti", 0.9819, 0.4681, 0.6894], ["Ti", 0.9578, 0.1405, 0.9357], ["Al", 0.7383, 0.1003, 0.8829], ["Ti", 0.8838, 0.4904, 0.7903], ["O", 0.0277, 0.0454, 0.9608], ["O", 0.9709, 0.0203, 0.6548], ["O", 0.3518, 0.7118, 0.6561], ["O", 0.8499, 0.6872, 0.9611], ["O", 0.1281, 0.8549, 0.812], ["O", 0.8652, 0.0552, 0.8978], ["O", 0.5561, 0.9292, 0.7565], ["O", 0.0257, 0.0842, 0.7671], ["Al", 0.519, 0.8279, 0.677], ["O", 0.3223, 0.07, 0.7136], ["Ti", 0.4587, 0.6265, 0.9333], ["O", 0.5517, 0.3138, 0.8216], ["O", 0.4352, 0.6457, 0.7611], ["O", 0.5046, 0.1851, 0.7582], ["Ti", 0.5874, 0.3949, 0.7446], ["O", 0.7645, 0.8787, 0.7494], ["Ti", 0.366, 0.2355, 0.6938], ["O", 0.8281, 0.1428, 0.652], ["O", 0.0751, 0.3167, 0.9277], ["O", 0.4659, 0.5279, 0.9628], ["O", 0.1792, 0.557, 0.6958], ["O", 0.6287, 0.5321, 0.8611], ["O", 0.9102, 0.827, 0.7065], ["Ti", 0.962, 0.9536, 0.8831], ["O", 0.1524, 0.7181, 0.9146], ["Ti", 0.5931, 0.7177, 0.734], ["Al", 0.9731, 0.7276, 0.6861], ["Al", 0.6759, 0.5268, 0.8993], ["O", 0.4699, 0.6584, 0.7007], ["O", 0.3176, 0.1665, 0.96], ["O", 0.827, 0.8074, 0.8638], ["O", 0.0666, 0.5396, 0.8375], ["Ti", 0.4389, 0.8227, 0.8684], ["O", 0.3444, 0.6962, 0.9576], ["O", 0.1505, 0.1447, 0.9092], ["Ti", 0.6925, 0.1677, 0.6746], ["Ti", 0.4335, 0.013, 0.7298], ["O", 0.8538, 0.7345, 0.6569], ["O", 0.1114, 0.7473, 0.7123], ["O", 0.6676, 0.2907, 0.6557], ["O", 0.6066, 0.9641, 0.8618], ["Ti", 0.9825, 0.6554, 0.9351], ["O", 0.6227, 0.1065, 0.713], ["O", 0.0553, 0.6354, 0.7772], ["O", 0.3271, 0.0094, 0.9179], ["O", 0.6755, 0.8938, 0.7019], ["Ti", 0.475, 0.542, 0.8415], ["Ti", 0.0091, 0.2458, 0.777], ["Al", 0.3442, 0.4649, 0.7747], ["Ti", 0.2662, 0.9916, 0.8414], ["O", 0.4314, 0.4859, 0.6553], ["O", 0.847, 0.574, 0.9081], ["O", 0.8901, 0.275, 0.6963], ["O", 0.3337, 0.1782, 0.6571], ["O", 0.9864, 0.5321, 0.9595], ["O", 0.4089, 0.1155, 0.8648], ["O", 0.3029, 0.8584, 0.7553], ["Ti", 0.3223, 0.4976, 0.683], ["O", 0.6283, 0.2913, 0.9597], ["O", 0.6505, 0.14, 0.9099], ["O", 0.5656, 0.34, 0.9013], ["O", 0.3208, 0.7213, 0.8044], ["O", 0.2887, 0.3456, 0.7049], ["O", 0.3263, 0.4408, 0.8136], ["Ti", 0.505, 0.3006, 0.8624], ["O", 0.9427, 0.066, 0.7078], ["O", 0.7582, 0.4413, 0.7615], ["O", 0.8411, 0.2487, 0.8605], ["O", 0.8868, 0.8633, 0.8083], ["Al", 0.4026, 0.787, 0.7712], ["O", 0.5444, 0.3384, 0.707], ["Ti", 0.9826, 0.1883, 0.6767], ["O", 0.4006, 0.8664, 0.7012], ["Al", 0.1966, 0.3285, 0.9006], ["O", 0.1106, 0.9994, 0.8588], ["O", 0.6899, 0.8314, 0.9582], ["O", 0.2761, 0.8296, 0.8529], ["Al", 0.7853, 0.7714, 0.9385], ["O", 0.1678, 0.3848, 0.7636], ["O", 0.3466, 0.4887, 0.91], ["Al", 0.9464, 0.9484, 0.7375], ["Ti", 0.0561, 0.9676, 0.7952], ["O", 0.6568, 0.8166, 0.6534], ["O", 0.6412, 0.651, 0.9165], ["O", 0.9924, 0.4719, 0.6515], ["Al", 0.2369, 0.7415, 0.6853], ["O", 0.5556, 0.9996, 0.6563], ["O", 0.1561, 0.8527, 0.9591], ["O", 0.4726, 0.9995, 0.9585], ["O", 0.8439, 0.1554, 0.9604], ["Al", 0.1189, 0.7734, 0.7502], ["Ti", 0.8254, 0.878, 0.6763], ["Ti", 0.4306, 0.199, 0.7944], ["O", 0.4352, 0.3714, 0.7676], ["Al", 0.213, 0.2762, 0.8336], ["O", 0.0432, 0.2219, 0.8168], ["Ti", 0.1898, 0.0391, 0.9365], ["Ti", 0.3097, 0.8323, 0.9334], ["O", 0.2367, 0.1433, 0.812], ["Ti", 0.1675, 0.7064, 0.8196], ["O", 0.6066, 0.6486, 0.8145], ["O", 0.3936, 0.0367, 0.8095], ["O", 0.3621, 0.3391, 0.8591], ["O", 0.1386, 0.3249, 0.6577], ["O", 0.8481, 0.1741, 0.7544]]}, "structure_after_r2scan": {"lattice_angstrom": [[9.567, 5.524, 0.0], [-9.567, 5.524, 0.0], [0.0, 0.0, 45.548]], "sites_fractional": [["Ga", 0.9986, 0.4961, 0.6133], ["Ga", 0.162, 0.8244, 0.6196], ["Ga", 0.9993, 0.0, 0.6145], ["Ga", 0.1638, 0.3322, 0.6166], ["Ga", 0.3336, 0.6694, 0.6162], ["Ga", 0.3346, 0.1649, 0.6177], ["Ga", 0.4923, 0.4964, 0.617], ["Ga", 0.6643, 0.8282, 0.6133], ["Ga", 0.5054, 0.9968, 0.617], ["Ga", 0.6673, 0.3298, 0.6164], ["Ga", 0.8328, 0.6703, 0.6176], ["Ga", 0.8321, 0.161, 0.6117], ["N", 0.1661, 0.6656, 0.6018], ["N", 0.3329, 0.9941, 0.605], ["N", 0.1686, 0.1669, 0.6027], ["N", 0.3276, 0.4995, 0.602], ["N", 0.4999, 0.8317, 0.6008], ["N", 0.5004, 0.3322, 0.6032], ["N", 0.663, 0.6588, 0.6021], ["N", 0.8318, 0.9938, 0.5998], ["N", 0.6656, 0.1642, 0.6007], ["N", 0.8309, 0.5017, 0.603], ["N", 0.0027, 0.8338, 0.6028], ["N", 0.9989, 0.3283, 0.6003], ["Ga", 0.1675, 0.6677, 0.5592], ["Ga", 0.333, 0.9985, 0.5606], ["Ga", 0.1675, 0.1673, 0.5595], ["Ga", 0.3323, 0.5002, 0.5593], ["Ga", 0.4997, 0.8334, 0.5586], ["Ga", 0.5001, 0.3334, 0.5598], ["Ga", 0.6662, 0.6647, 0.5592], ["Ga", 0.8332, 0.9988, 0.5578], ["Ga", 0.6656, 0.1661, 0.5585], ["Ga", 0.8323, 0.5005, 0.5595], ["Ga", 0.001, 0.8331, 0.5596], ["Ga", 0.0009, 0.333, 0.5581], ["N", 0.0, 0.5, 0.5449], ["N", 0.1667, 0.8333, 0.5449], ["N", 0.0, 0.0, 0.5449], ["N", 0.1667, 0.3333, 0.5449], ["N", 0.3333, 0.6667, 0.5449], ["N", 0.3333, 0.1667, 0.5449], ["N", 0.5, 0.5, 0.5449], ["N", 0.6667, 0.8333, 0.5449], ["N", 0.5, 0.0, 0.5449], ["N", 0.6667, 0.3333, 0.5449], ["N", 0.8333, 0.6667, 0.5449], ["N", 0.8333, 0.1667, 0.5449], ["Ga", 0.0, 0.5, 0.502], ["Ga", 0.1667, 0.8333, 0.502], ["Ga", 0.0, 0.0, 0.502], ["Ga", 0.1667, 0.3333, 0.502], ["Ga", 0.3333, 0.6667, 0.502], ["Ga", 0.3333, 0.1667, 0.502], ["Ga", 0.5, 0.5, 0.502], ["Ga", 0.6667, 0.8333, 0.502], ["Ga", 0.5, 0.0, 0.502], ["Ga", 0.6667, 0.3333, 0.502], ["Ga", 0.8333, 0.6667, 0.502], ["Ga", 0.8333, 0.1667, 0.502], ["N", 0.1667, 0.6667, 0.4879], ["N", 0.3333, 1.0, 0.4879], ["N", 0.1667, 0.1667, 0.4879], ["N", 0.3333, 0.5, 0.4879], ["N", 0.5, 0.8333, 0.4879], ["N", 0.5, 0.3333, 0.4879], ["N", 0.6667, 0.6667, 0.4879], ["N", 0.8333, 1.0, 0.4879], ["N", 0.6667, 0.1667, 0.4879], ["N", 0.8333, 0.5, 0.4879], ["N", 0.0, 0.8333, 0.4879], ["N", 1.0, 0.3333, 0.4879], ["Ga", 0.1667, 0.6667, 0.4449], ["Ga", 0.3333, 1.0, 0.4449], ["Ga", 0.1667, 0.1667, 0.4449], ["Ga", 0.3333, 0.5, 0.4449], ["Ga", 0.5, 0.8333, 0.4449], ["Ga", 0.5, 0.3333, 0.4449], ["Ga", 0.6667, 0.6667, 0.4449], ["Ga", 0.8333, 1.0, 0.4449], ["Ga", 0.6667, 0.1667, 0.4449], ["Ga", 0.8333, 0.5, 0.4449], ["Ga", 0.0, 0.8333, 0.4449], ["Ga", 1.0, 0.3333, 0.4449], ["N", 0.0, 0.5, 0.4309], ["N", 0.1667, 0.8333, 0.4309], ["N", 0.0, 0.0, 0.4309], ["N", 0.1667, 0.3333, 0.4309], ["N", 0.3333, 0.6667, 0.4309], ["N", 0.3333, 0.1667, 0.4309], ["N", 0.5, 0.5, 0.4309], ["N", 0.6667, 0.8333, 0.4309], ["N", 0.5, 0.0, 0.4309], ["N", 0.6667, 0.3333, 0.4309], ["N", 0.8333, 0.6667, 0.4309], ["N", 0.8333, 0.1667, 0.4309], ["Ga", 0.0, 0.5, 0.3879], ["Ga", 0.1667, 0.8333, 0.3879], ["Ga", 0.0, 0.0, 0.3879], ["Ga", 0.1667, 0.3333, 0.3879], ["Ga", 0.3333, 0.6667, 0.3879], ["Ga", 0.3333, 0.1667, 0.3879], ["Ga", 0.5, 0.5, 0.3879], ["Ga", 0.6667, 0.8333, 0.3879], ["Ga", 0.5, 0.0, 0.3879], ["Ga", 0.6667, 0.3333, 0.3879], ["Ga", 0.8333, 0.6667, 0.3879], ["Ga", 0.8333, 0.1667, 0.3879], ["N", 0.1667, 0.6667, 0.3739], ["N", 0.3333, 1.0, 0.3739], ["N", 0.1667, 0.1667, 0.3739], ["N", 0.3333, 0.5, 0.3739], ["N", 0.5, 0.8333, 0.3739], ["N", 0.5, 0.3333, 0.3739], ["N", 0.6667, 0.6667, 0.3739], ["N", 0.8333, 1.0, 0.3739], ["N", 0.6667, 0.1667, 0.3739], ["N", 0.8333, 0.5, 0.3739], ["N", 0.0, 0.8333, 0.3739], ["N", 1.0, 0.3333, 0.3739], ["H", 0.3333, 1.0, 0.3515], ["H", 0.1667, 0.1667, 0.3515], ["H", 0.3333, 0.5, 0.3515], ["H", 0.5, 0.8333, 0.3515], ["H", 0.6667, 0.6667, 0.3515], ["H", 0.6667, 0.1667, 0.3515], ["H", 0.8333, 0.5, 0.3515], ["H", 0.0, 0.8333, 0.3515], ["H", 1.0, 0.3333, 0.3515], ["Ga", 0.0004, 0.5058, 0.9988], ["Ga", 0.1672, 0.8394, 0.9998], ["Ga", 0.0015, 0.004, 0.0007], ["Ga", 0.1675, 0.3366, 0.0065], ["Ga", 0.3364, 0.6729, 0.9979], ["Ga", 0.3367, 0.1705, 0.0008], ["Ga", 0.5008, 0.5036, 0.0013], ["Ga", 0.6715, 0.8351, 0.9976], ["Ga", 0.5013, 0.0017, 0.9986], ["Ga", 0.6657, 0.3312, 0.9986], ["Ga", 0.8352, 0.6682, 0.0011], ["Ga", 0.8318, 0.1647, 0.9998], ["N", 0.1695, 0.6718, 0.0132], ["N", 0.3356, 0.0034, 0.0143], ["N", 0.1698, 0.171, 0.0151], ["N", 0.3323, 0.5055, 0.0145], ["N", 0.5048, 0.836, 0.0128], ["N", 0.5019, 0.337, 0.0139], ["N", 0.6684, 0.6685, 0.0144], ["N", 0.8345, 0.0005, 0.0144], ["N", 0.6675, 0.1665, 0.0138], ["N", 0.8311, 0.4982, 0.0138], ["N", 0.0017, 0.8378, 0.0147], ["N", 0.9994, 0.3371, 0.0132], ["Ga", 0.1676, 0.6677, 0.0562], ["Ga", 0.3339, 0.9999, 0.0567], ["Ga", 0.1671, 0.1658, 0.0579], ["Ga", 0.3345, 0.5026, 0.0576], ["Ga", 0.5014, 0.8342, 0.0559], ["Ga", 0.5009, 0.3339, 0.0567], ["Ga", 0.6676, 0.668, 0.0568], ["Ga", 0.8327, 0.9992, 0.0567], ["Ga", 0.6661, 0.1662, 0.0565], ["Ga", 0.8324, 0.4993, 0.0565], ["Ga", 0.0005, 0.8339, 0.0571], ["Ga", 0.9981, 0.3339, 0.0571], ["N", 0.0, 0.5, 0.0711], ["N", 0.1667, 0.8333, 0.0711], ["N", 0.0, 0.0, 0.0711], ["N", 0.1667, 0.3333, 0.0711], ["N", 0.3333, 0.6667, 0.0711], ["N", 0.3333, 0.1667, 0.0711], ["N", 0.5, 0.5, 0.0711], ["N", 0.6667, 0.8333, 0.0711], ["N", 0.5, 0.0, 0.0711], ["N", 0.6667, 0.3333, 0.0711], ["N", 0.8333, 0.6667, 0.0711], ["N", 0.8333, 0.1667, 0.0711], ["Ga", 0.0, 0.5, 0.114], ["Ga", 0.1667, 0.8333, 0.114], ["Ga", 0.0, 0.0, 0.114], ["Ga", 0.1667, 0.3333, 0.114], ["Ga", 0.3333, 0.6667, 0.114], ["Ga", 0.3333, 0.1667, 0.114], ["Ga", 0.5, 0.5, 0.114], ["Ga", 0.6667, 0.8333, 0.114], ["Ga", 0.5, 0.0, 0.114], ["Ga", 0.6667, 0.3333, 0.114], ["Ga", 0.8333, 0.6667, 0.114], ["Ga", 0.8333, 0.1667, 0.114], ["N", 0.1667, 0.6667, 0.1281], ["N", 0.3333, 1.0, 0.1281], ["N", 0.1667, 0.1667, 0.1281], ["N", 0.3333, 0.5, 0.1281], ["N", 0.5, 0.8333, 0.1281], ["N", 0.5, 0.3333, 0.1281], ["N", 0.6667, 0.6667, 0.1281], ["N", 0.8333, 1.0, 0.1281], ["N", 0.6667, 0.1667, 0.1281], ["N", 0.8333, 0.5, 0.1281], ["N", 0.0, 0.8333, 0.1281], ["N", 1.0, 0.3333, 0.1281], ["Ga", 0.1667, 0.6667, 0.1711], ["Ga", 0.3333, 1.0, 0.1711], ["Ga", 0.1667, 0.1667, 0.1711], ["Ga", 0.3333, 0.5, 0.1711], ["Ga", 0.5, 0.8333, 0.1711], ["Ga", 0.5, 0.3333, 0.1711], ["Ga", 0.6667, 0.6667, 0.1711], ["Ga", 0.8333, 1.0, 0.1711], ["Ga", 0.6667, 0.1667, 0.1711], ["Ga", 0.8333, 0.5, 0.1711], ["Ga", 0.0, 0.8333, 0.1711], ["Ga", 1.0, 0.3333, 0.1711], ["N", 0.0, 0.5, 0.1851], ["N", 0.1667, 0.8333, 0.1851], ["N", 0.0, 0.0, 0.1851], ["N", 0.1667, 0.3333, 0.1851], ["N", 0.3333, 0.6667, 0.1851], ["N", 0.3333, 0.1667, 0.1851], ["N", 0.5, 0.5, 0.1851], ["N", 0.6667, 0.8333, 0.1851], ["N", 0.5, 0.0, 0.1851], ["N", 0.6667, 0.3333, 0.1851], ["N", 0.8333, 0.6667, 0.1851], ["N", 0.8333, 0.1667, 0.1851], ["Ga", 0.0, 0.5, 0.2281], ["Ga", 0.1667, 0.8333, 0.2281], ["Ga", 0.0, 0.0, 0.2281], ["Ga", 0.1667, 0.3333, 0.2281], ["Ga", 0.3333, 0.6667, 0.2281], ["Ga", 0.3333, 0.1667, 0.2281], ["Ga", 0.5, 0.5, 0.2281], ["Ga", 0.6667, 0.8333, 0.2281], ["Ga", 0.5, 0.0, 0.2281], ["Ga", 0.6667, 0.3333, 0.2281], ["Ga", 0.8333, 0.6667, 0.2281], ["Ga", 0.8333, 0.1667, 0.2281], ["N", 0.1667, 0.6667, 0.2421], ["N", 0.3333, 1.0, 0.2421], ["N", 0.1667, 0.1667, 0.2421], ["N", 0.3333, 0.5, 0.2421], ["N", 0.5, 0.8333, 0.2421], ["N", 0.5, 0.3333, 0.2421], ["N", 0.6667, 0.6667, 0.2421], ["N", 0.8333, 1.0, 0.2421], ["N", 0.6667, 0.1667, 0.2421], ["N", 0.8333, 0.5, 0.2421], ["N", 0.0, 0.8333, 0.2421], ["N", 1.0, 0.3333, 0.2421], ["H", 0.3333, 1.0, 0.2645], ["H", 0.1667, 0.1667, 0.2645], ["H", 0.3333, 0.5, 0.2645], ["H", 0.5, 0.8333, 0.2645], ["H", 0.6667, 0.6667, 0.2645], ["H", 0.6667, 0.1667, 0.2645], ["H", 0.8333, 0.5, 0.2645], ["H", 0.0, 0.8333, 0.2645], ["H", 1.0, 0.3333, 0.2645], ["O", 0.9566, 0.8611, 0.9178], ["O", 0.1337, 0.7774, 0.6599], ["Ti", 0.7896, 0.6926, 0.831], ["O", 0.0521, 0.8701, 0.758], ["O", 0.6409, 0.5786, 0.7356], ["Ti", 0.0059, 0.3389, 0.8406], ["Ti", 0.7307, 0.0173, 0.7367], ["O", 0.4418, 0.8043, 0.9072], ["O", 0.9332, 0.3415, 0.8003], ["O", 0.8597, 0.5803, 0.8191], ["Ti", 0.5439, 0.1595, 0.9319], ["O", 0.8834, 0.5398, 0.6955], ["O", 0.1435, 0.3184, 0.8644], ["O", 0.4508, 0.6577, 0.8586], ["Ti", 0.9878, 0.463, 0.6899], ["Ti", 0.9608, 0.1337, 0.9363], ["Al", 0.748, 0.0964, 0.8827], ["Ti", 0.8949, 0.4842, 0.791], ["O", 0.0315, 0.0413, 0.961], ["O", 0.971, 0.0124, 0.6551], ["O", 0.3563, 0.7101, 0.6562], ["O", 0.8569, 0.6854, 0.9613], ["O", 0.1412, 0.8495, 0.8121], ["O", 0.8726, 0.0506, 0.8979], ["O", 0.5637, 0.9229, 0.7565], ["O", 0.035, 0.0756, 0.7672], ["Al", 0.5231, 0.8213, 0.6773], ["O", 0.3294, 0.0616, 0.7148], ["Ti", 0.4652, 0.6191, 0.9339], ["O", 0.5696, 0.3058, 0.8218], ["O", 0.4445, 0.6384, 0.7615], ["O", 0.5149, 0.178, 0.7587], ["Ti", 0.5977, 0.3891, 0.745], ["O", 0.771, 0.8701, 0.7497], ["Ti", 0.3733, 0.2257, 0.6947], ["O", 0.8314, 0.1392, 0.6524], ["O", 0.0812, 0.3102, 0.9287], ["O", 0.4701, 0.5178, 0.9627], ["O", 0.1862, 0.5504, 0.6957], ["O", 0.6422, 0.5263, 0.8614], ["O", 0.9182, 0.8218, 0.7066], ["Ti", 0.9722, 0.9517, 0.8835], ["O", 0.1617, 0.7197, 0.9151], ["Ti", 0.5996, 0.7094, 0.7338], ["Al", 0.9789, 0.721, 0.6865], ["Al", 0.6853, 0.521, 0.8997], ["O", 0.4727, 0.6502, 0.7011], ["O", 0.3218, 0.1655, 0.9604], ["O", 0.8373, 0.8051, 0.8642], ["O", 0.0835, 0.5341, 0.8381], ["Ti", 0.4514, 0.8185, 0.8678], ["O", 0.3535, 0.6932, 0.9573], ["O", 0.1559, 0.1382, 0.9091], ["Ti", 0.6961, 0.1636, 0.6747], ["Ti", 0.4431, 0.0049, 0.7304], ["O", 0.8553, 0.7258, 0.6574], ["O", 0.1177, 0.7385, 0.7126], ["O", 0.6722, 0.2874, 0.6558], ["O", 0.6187, 0.9606, 0.8611], ["Ti", 0.9918, 0.6551, 0.9355], ["O", 0.6309, 0.0987, 0.7133], ["O", 0.0668, 0.6276, 0.7777], ["O", 0.3376, 0.0102, 0.9182], ["O", 0.6789, 0.8827, 0.7023], ["Ti", 0.4878, 0.5362, 0.8416], ["Ti", 0.0193, 0.2375, 0.7775], ["Al", 0.355, 0.4582, 0.7752], ["Ti", 0.2765, 0.9858, 0.8422], ["O", 0.4347, 0.481, 0.6554], ["O", 0.8573, 0.5724, 0.9083], ["O", 0.8961, 0.2704, 0.6968], ["O", 0.3407, 0.1709, 0.6577], ["O", 0.9959, 0.5321, 0.9596], ["O", 0.4218, 0.1094, 0.8649], ["O", 0.3113, 0.85, 0.7559], ["Ti", 0.3261, 0.4877, 0.6838], ["O", 0.6352, 0.2881, 0.9596], ["O", 0.6595, 0.1331, 0.9099], ["O", 0.5773, 0.3344, 0.9015], ["O", 0.3361, 0.7177, 0.8052], ["O", 0.2972, 0.337, 0.7055], ["O", 0.3371, 0.4358, 0.814], ["Ti", 0.5199, 0.2946, 0.8621], ["O", 0.9432, 0.0579, 0.7087], ["O", 0.7685, 0.4366, 0.7624], ["O", 0.8527, 0.2461, 0.8609], ["O", 0.8993, 0.8568, 0.8089], ["Al", 0.413, 0.7804, 0.7715], ["O", 0.5523, 0.3279, 0.7075], ["Ti", 0.9849, 0.1808, 0.6774], ["O", 0.4063, 0.8591, 0.7015], ["Al", 0.2008, 0.3214, 0.9016], ["O", 0.1212, 0.9923, 0.8593], ["O", 0.6904, 0.8221, 0.958], ["O", 0.2864, 0.823, 0.8532], ["Al", 0.7896, 0.766, 0.9385], ["O", 0.1785, 0.3757, 0.7638], ["O", 0.3513, 0.4823, 0.9102], ["Al", 0.9526, 0.9391, 0.7381], ["Ti", 0.0683, 0.9604, 0.7955], ["O", 0.6594, 0.8111, 0.6534], ["O", 0.6471, 0.6428, 0.9166], ["O", 0.9972, 0.4685, 0.6519], ["Al", 0.2423, 0.7356, 0.6854], ["O", 0.5596, 0.9959, 0.6565], ["O", 0.1615, 0.8544, 0.9591], ["O", 0.4788, 0.9959, 0.9585], ["O", 0.8455, 0.1484, 0.9605], ["Al", 0.1275, 0.7649, 0.7506], ["Ti", 0.8271, 0.8676, 0.6764], ["Ti", 0.444, 0.1913, 0.7949], ["O", 0.448, 0.3667, 0.7683], ["Al", 0.2259, 0.2703, 0.8338], ["O", 0.0557, 0.216, 0.8171], ["Ti", 0.1982, 0.036, 0.9371], ["Ti", 0.3229, 0.8325, 0.9331], ["O", 0.2482, 0.1359, 0.8124], ["Ti", 0.1804, 0.7005, 0.8199], ["O", 0.6204, 0.6405, 0.8145], ["O", 0.4056, 0.0296, 0.8102], ["O", 0.378, 0.3333, 0.8583], ["O", 0.1409, 0.3167, 0.6582], ["O", 0.8551, 0.1659, 0.7556]]}, "definitions": "The barrier for holes is the channel's valence edge less the insulator's, and that for electrons is the insulator's conduction edge less the channel's. By our own rule, the glass's valence edge passes over one filled level for every 20 anions, which in oxides usually puts it 0.2 to 0.7 eV under the highest, and with nitrogen can put it further. Its conduction edge passes over up to as many empty levels that are spread over fewer than ten atoms.", "run_times": ["r²SCAN and HSE06 on the channel's crystal (4 atoms): 11 s on 16 vCPUs (Intel Xeon).", "melt, quench and vibrations of the glass with PET-MAD, 6 runs (114 atoms): 1,011 to 3,259 s each on 4 vCPUs (AMD EPYC, Intel Xeon).", "r²SCAN relaxation of the glass in the DFT code, 6 runs (114 atoms): 155 to 1,145 s each on 16 vCPUs (AMD EPYC, Intel Xeon).", "levels of the glass in the DFT code, once with HSE06 and twice with dielectric-dependent PBE0, 6 runs (114 atoms): 428 to 789 s each on 16 vCPUs (AMD EPYC, Intel Xeon).", "melt and quench of the insulator on the channel with PET-MAD, 10 runs (291 atoms): 1,076 to 4,175 s each on 16 vCPUs (AMD EPYC, Intel Xeon).", "r²SCAN relaxation of the stack in the DFT code, 10 runs (381 atoms): 341 to 623 s each on 16 vCPUs (AMD EPYC, Intel Xeon)."]}